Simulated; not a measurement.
{"formula": "Ag7Hf6F31", "space_group": "R-3", "property": "Bader charges", "method": {"name": "r²SCAN, with Bader's analysis of the density", "program": "our DFT code", "known_error": "In our tests on over 100 crystals, our DFT code's and VASP's mean charges of an element differed by 0.01 e in the median, and by about 0.3 e at most, in perchlorates, where our DFT code's match a calculation with all the electrons."}, "notes": ["Sites are numbered by element in the order of the structure's list, and are given only where an element's atoms differ by 0.05 e or more.", "A Bader charge is not an oxidation state: in a salt it's usually smaller, and in an alloy it also counts how the atoms share the space.", "Our own script averages the atoms' charges, and gives any maximum of the density on a bond between two like atoms of a non-metal or metalloid to those atoms.", "The values leave out spin–orbit coupling.", "The remaining notes are on the crystal's structure and ground state.", "r²SCAN puts Cu's and Ag's filled d levels too high, so such a compound's gap is typically 1 to 2 eV too narrow, and can close."], "structure": {"cell": {"a": 13.888, "c": 9.76}, "sites": [["Ag", "3a", 0, 0, 0], ["Ag", "18f", 0.0299, 0.4462, 0.656], ["Hf", "18f", 0.0545, 0.8664, 0.3303], ["F", "3b", 0, 0, 0.5], ["F", "18f", 0.0229, 0.448, 0.9266], ["F", "18f", 0.0364, 0.9113, 0.7151], ["F", "18f", 0.0417, 0.4289, 0.4022], ["F", "18f", 0.0475, 0.2099, 0.4976], ["F", "18f", 0.0547, 0.876, 0.1197]], "relaxed_in": "r²SCAN", "starting_structure": "a calculated one from the Materials Cloud three-dimensional crystals database, as copied in the data set Massive Atomic Diversity"}, "values": {"mean_charges_e": {"Ag": 0.83, "Hf": 2.95, "F": -0.76}, "charges_of_unlike_sites_e": {"F1": -0.83, "F2": -0.76, "F3": -0.76, "F4": -0.75, "F5": -0.77, "F6": -0.75}, "mean_basin_volumes_Å3": {"Ag": 18.4, "Hf": 9.1, "F": 11.6}}, "ground_state": {"method": "r²SCAN", "program": "our DFT code", "energy_above_hull_meV_per_atom": 0, "magnetic_order": "none"}, "run_times": {"this_property": ["Our DFT code, r²SCAN single point with Bader charges (44 atoms, 100 k-points): 32 s on 16 vCPUs (AMD EPYC)."]}}